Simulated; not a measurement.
{"formula": "Sc2Hf2Sn2N", "space_group": "I4/mmm", "property": "electric field gradients and quadrupole couplings", "method": {"name": "r²SCAN", "program": "dft", "known_error": "In our tests on 74 crystals, 83 quadrupole couplings of various elements lay typically 10% from the measured ones, and within 25% four times in five, though small ones can be far off."}, "notes": ["The gradients are for atoms at rest. Vzz is the tensor's principal value of largest size. A coupling is the size of eQVzz/h, for the isotope's tabulated quadrupole moment Q (Stone, IAEA, INDC(NDS)-0833, 2021).", "Spin–orbit coupling is left out, which can move the gradients at and beside Hf and Sn. In our tests it moved some heavy elements' by next to nothing, and Bi's in Bi₂Se₃ by over half."], "caution": "Some of these results are doubtful; see the notes after them.", "structure": {"cell": {"a": 4.353, "c": 15.077}, "sites": [["Sc", "4e", 0, 0, 0.1557], ["Hf", "4c", 0, 0.5, 0], ["Sn", "4e", 0, 0, 0.3549], ["N", "2a", 0, 0, 0]], "relaxed_in": "r²SCAN", "starting_structure": "a calculated one from the Alexandria database"}, "values": {"sites": {"Sc": {"Vzz_1e21_V_per_m2": -3.29, "asymmetry": 0.0, "Vzz_axis": "along c (towards a neighbouring N)", "isotope": "45Sc", "quadrupole_coupling_size_MHz": 17.5, "highest_NQR_line_MHz": 3.75}, "Hf": {"Vzz_1e21_V_per_m2": -42.6, "asymmetry": 0.1, "isotope": "177Hf", "quadrupole_coupling_size_MHz": 3474, "highest_NQR_line_MHz": 744}, "Sn": {"Vzz_1e21_V_per_m2": -4.28, "asymmetry": 0.0}, "N": {"Vzz_1e21_V_per_m2": 2.82, "asymmetry": 0.0, "isotope": "14N", "quadrupole_coupling_size_MHz": 1.39, "highest_NQR_line_MHz": 1.05}}}, "ground_state": {"method": "r²SCAN", "program": "dft", "energy_above_hull_meV_per_atom": 66, "magnetic_order": "none"}, "notes_on_the_results": {"notes": ["At Hf, Sn and N, a coarser mesh of k-points may change the gradient by up to a quarter, or by 0.04 × 10²¹ V/m² where it is small."]}, "run_times": {"this_property": ["r²SCAN single point with electric field gradients (7 atoms, 3,087 k-points): 17 s on 16 vCPUs (AMD EPYC).", "r²SCAN single point with electric field gradients (7 atoms, 1,728 k-points): 32 s on 4 vCPUs (AMD EPYC).", "Together these used 6.7 vCPU-minutes."]}}